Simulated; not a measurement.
{"formula": "LaNb2Os2", "space_group": "I4/mmm", "property": "optical response and colour of a metal", "method": {"name": "r²SCAN", "program": "dft", "known_error": "In our tests on 21 metals, its reflectance near 633 nm missed the measured one by 4 percentage points in the median, but by 19 to 28 in copper, TiN and AuAl₂, and in an earlier test by 38 in VN."}, "notes": ["The spectrum is that of independent particles, without local fields or spin–orbit coupling. The free electrons' damping isn't calculated, but taken as 0.1 eV. The transitions between bands are smeared by 0.1 eV, and their lifetimes, which would smooth peaks and dips, are left out.", "A reflectance is a flat surface's at normal incidence, and the colour is that of its mirror reflection in daylight. They and ε are means over polarisations. The film is free-standing and has that mean ε, and the sunlight is AM1.5G. The sphere is far smaller than the wavelength, and a value for a range is a mean over photon energy. The dip is the lowest clear local minimum from 390 to 750 nm, and its place is only rough.", "r²SCAN misplaces the f levels of La, so the transitions from or to them are unreliable.", "The lowest plasmon is taken as the first energy at which ε₁ rises through zero with an ε₂ under 2, or under 5 if that zero is sharp. The strongest peak of energy loss can lie far higher. Over 8 eV ε₁ often grazes zero, so the plasmon can be many eV wide, and another zero could have counted. Its energy hasn't been tested against measurement."], "structure": {"cell": {"a": 4.445, "c": 10.685}, "sites": [["La", "2a", 0, 0, 0], ["Nb", "4d", 0, 0.5, 0.25], ["Os", "4e", 0, 0, 0.3786]], "relaxed_in": "r²SCAN", "starting_structure": "a calculated one from the Open Quantum Materials Database"}, "values": {"unscreened_plasma_energy_of_free_electrons_eV": 3.9, "least_unscreened_plasma_energy_over_polarisations_eV": 3.55, "polarisation_of_plasmon_and_onset": "across c", "lowest_plasmon_eV": 13.3, "interband_onset_eV": null, "reflectance_percent": {"450 nm": 44, "550 nm": 53, "633 nm": 50, "650 nm": 50}, "permittivity_at_633_nm": {"ε1": 6.8, "ε2": 21}, "dip_in_reflectance": {"wavelength_nm": 450, "reflectance_percent": 44}, "interband_ε2": {"0.5 eV": 54, "0.75 eV": 31, "1 eV": 26, "1.25 eV": 22, "1.5 eV": 27, "2 eV": 21, "3 eV": 19, "5 eV": 15}, "colour_CIELAB": {"L*": 77, "a*": -3, "b*": 6, "C*": 7}, "sunlight_absorbed_by_an_opaque_piece_percent": 45, "daylight_through_a_10_nm_film_percent": 22, "width_of_hyperbolic_range_eV": 0.0, "absorption_of_a_small_sphere_in_water_um2_per_um3": {"400 to 700 nm": 11, "700 to 1350 nm": 5.5}, "mean_interband_ε2_from_800_to_2500_nm": 29}, "ground_state": {"method": "r²SCAN", "program": "dft", "energy_above_hull_meV_per_atom": 0, "magnetic_order": "none"}, "notes_on_the_results": {"notes": ["The free electrons' plasma energy is 3.90 eV (4.1 across c and 3.5 along c). The plasmon is given for light polarised across c, where the crystal conducts best. That polarisation's ε₁ first rises through zero at 1.27 eV, but with an ε₂ of 19 that is too damped to count as a plasmon. The lowest zero that is sharp, or has little loss, is the plasmon at 13.30 eV.", "Up to 8 eV, the mean ε₂ of the transitions between bands has a local peak of 20 at 3.2 eV. For light polarised across c, the ε₂ of the transitions between bands is already over 1 at 0.3 eV, the lowest energy that is looked at, so no onset is given. A clear window, in which it stays under 1 just above the plasmon, is looked for only where the plasmon lies under 5 eV.", "At 633 nm, by axis, ε is 8.7 + 17i across c and 2.8 + 29i along c. Depending on the polarisation, it reflects 46% across c and 58% along c, a contrast of 11 points by the unrounded values.", "Between 0.5 and 5 eV, a small sphere of it in water absorbs with its most prominent peak at 2.64 eV, where its cross-section for each volume is 14 μm² per μm³ and ε is 5.0 + 15i for the polarisation that absorbs most. By 5 eV that cross-section has risen further, to 36. The sphere's plasmon needs ε₁ near −3.5 and a small ε₂.", "From 0.71 eV to 1.26 eV, ε₁ is negative for one polarisation and positive for another, and that is the widest of several such stretches. But to count as hyperbolic it has to be larger in size than ε₂ in both, and no such range is 0.05 eV wide. Within that stretch it comes nearest at 0.94 eV, where ε is −11 + 28i across c and 12 + 31i along c."]}, "run_times": {"this_property": ["r²SCAN single point with independent-particle optics (5 atoms, 576 k-points, 98 bands, k·p interpolation between the k-points): 75 s on 4 vCPUs (Intel Xeon)."]}}